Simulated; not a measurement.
{"formula": "MnPdGe", "space_group": "P-62m", "property": "vacancy", "of": {"defect": "Mn vacancy", "charge": 0}, "method": {"name": "r²SCAN supercell, relaxed in a fixed cell", "program": "dft", "known_error": "In 25 pure metals the vacancy's energy was 0.3 eV from the measured one on average and up to 1.1 eV off; no alloy or metallic compound was checked, and of magnetic compounds only two oxides, whose O vacancies were 0.3 and 0.9 eV too high."}, "notes": ["It is in a ferromagnetic supercell of 54 atoms that repeats every 9.9 Å.", "In the compound the chemical potential of Mn is at most its element's, and wherever it is lower, the vacancy costs less by as much.", "The remaining notes are on the crystal's structure and ground state.", "r²SCAN can give a metal moments that are too large, or that the real one lacks, and can choose the wrong order.", "r²SCAN's large moments on Mn made several metals' volumes over 5% too large in our tests."], "caution": "Some of these results are doubtful; see the notes after them.", "structure": {"cell": {"a": 6.617, "c": 3.653}, "sites": [["Mn", "3f", 0.4112, 0, 0], ["Pd", "3g", 0.7396, 0, 0.5], ["Ge", "1a", 0, 0, 0], ["Ge", "2d", "1/3", "2/3", 0.5]], "relaxed_in": "r²SCAN", "starting_structure": "a measured one from the Crystallography Open Database"}, "values": {"formation_energy_with_its_atom_put_in_its_element_eV": 1.04, "the_same_with_no_atom_moved_eV": 1.28, "element_as": "antiferromagnetic δ-Mn (space group Im-3m, lower in r²SCAN than its usual form)", "change_of_net_moment_muB": -2.7}, "ground_state": {"method": "r²SCAN", "program": "dft", "energy_above_hull_meV_per_atom": 0, "magnetic_order": "ferromagnetic"}, "notes_on_the_results": {"notes": ["Relaxing moves the nearest atoms: 5 Ge by 0.05 to 0.43 Å inwards; 6 Pd by between 0.12 Å inwards and 0.11 Å outwards. The only distance that shortens by 0.4 Å or more, to under 3.6 Å, is Pd–Pd, from 3.65 to 3.03 Å.", "One Mn lies 7.6 Å away, about as far as the supercell reaches, yet its bond to one Pd, which is 4.8 Å from the defect, goes from 2.84 to 3.02 Å. So the distortion may be that of the defect and its copies together, and a lone one's may differ. A learned potential (PET-OMat) gave DFT its first guess, and found no other low minimum by pushing the atoms around this vacancy. From the undistorted crystal, DFT reached the same energy."]}, "run_times": {"this_property": ["The learned potential PET-OMat, relaxations of a supercell with a vacancy (53 atoms, 1 defect position): 44 s on 16 vCPUs (Intel Xeon).", "r²SCAN relaxation in a fixed cell, 2 runs (3×3×3 k-mesh, spin-polarised, 5 steps): 2.8 min (54 atoms) and 5.6 min (53 atoms) on 16 vCPUs (Intel Xeon).", "r²SCAN relaxation in a fixed cell (53 atoms, 3×3×3 k-mesh, spin-polarised, 7 steps): 10 s on one H100 GPU.", "r²SCAN single point (9 atoms, 1,050 k-points, spin-polarised): 84 s on 16 vCPUs (AMD EPYC).", "r²SCAN single point (9 atoms, 162 k-points, spin-polarised): 16 s on 4 vCPUs (AMD EPYC).", "r²SCAN single point (53 atoms, 3×3×3 k-mesh, spin-polarised): 3.4 min on 4 vCPUs (AMD EPYC 9R45).", "r²SCAN single point (53 atoms, 175 k-points, spin-polarised): 4.3 min on 16 vCPUs (AMD EPYC).", "Together these used 4.2 vCPU-hours and 10 s of an H100.", "Its runs, timed or not, include those on the perfect crystal, but not any shared ones behind its element's energy."]}}